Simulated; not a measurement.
{"formula": "C16H15NO4", "space_group": "P-1", "property": "Bader charges", "method": {"name": "r²SCAN+rVV10, with Bader's analysis of the density", "program": "our DFT code", "known_error": "In our tests on over 100 crystals, our DFT code's and VASP's mean charges of an element differed by 0.01 e in the median, and by about 0.3 e at most, in perchlorates, where our DFT code's match a calculation with all the electrons."}, "notes": ["Sites are numbered by element in the order of the structure's list, and are given only where an element's atoms differ by 0.05 e or more.", "A Bader charge is not an oxidation state: in a salt it's usually smaller, and in an alloy it also counts how the atoms share the space.", "Our own script averages the atoms' charges, and gives any maximum of the density on a bond between two like atoms of a non-metal or metalloid to those atoms.", "The remaining notes are on the crystal's structure and ground state.", "In a crystal of molecules, the gap in r²SCAN+rVV10 was typically 35 to 45% narrower than by G₀W₀ in our tests."], "values": {"mean_charges_e": {"C": 0.26, "H": 0.13, "O": -1.21, "N": -1.34}, "charges_of_unlike_sites_e": {"C1": 0.54, "C2": -0.02, "C3": -0.04, "C4": -0.02, "C5": -0.02, "C6": -0.01, "C7": -0.03, "C8": -0.03, "C9": 0.63, "C10": 0.44, "C11": -0.04, "C12": 1.64, "C13": 0.47, "C14": -0.01, "C15": -0.01, "C16": 0.69, "H1": 0.09, "H2": 0.1, "H3": 0.07, "H4": 0.05, "H5": 0.01, "H6": 0.02, "H7": 0.11, "H8": 0.05, "H9": 0.05, "H10": 0.05, "H11": 0.63, "H12": 0.03, "H13": 0.05, "H14": 0.66, "H15": 0.01, "O1": -1.15, "O2": -1.2, "O3": -1.26, "O4": -1.23}, "mean_basin_volumes_Å3": {"C": 9.4, "H": 5.9, "O": 15.5, "N": 14.2}}, "structure": {"cell": {"a": 4.923, "b": 7.044, "c": 19.186, "alpha": 97.25, "beta": 95.26, "gamma": 104.27}, "sites": [["C", "2i", 0.0035, 0.0402, 0.3611], ["C", "2i", 0.0261, 0.4387, 0.8859], ["C", "2i", 0.0639, 0.1571, 0.6287], ["C", "2i", 0.0608, 0.8284, 0.8644], ["C", "2i", 0.0613, 0.7062, 0.3362], ["C", "2i", 0.111, 0.2577, 0.0881], ["C", "2i", 0.1298, 0.453, 0.0774], ["C", "2i", 0.1984, 0.5243, 0.8389], ["C", "2i", 0.1987, 0.1037, 0.3138], ["C", "2i", 0.2195, 0.7197, 0.8277], ["C", "2i", 0.2516, 0.7668, 0.2899], ["C", "2i", 0.2748, 0.1404, 0.0492], ["C", "2i", 0.2909, 0.8723, 0.5557], ["C", "2i", 0.3219, 0.9649, 0.2776], ["C", "2i", 0.3849, 0.6923, 0.528], ["C", "2i", 0.4793, 0.9731, 0.7708], ["H", "2i", -0.0122, 0.7122, 0.1056], ["H", "2i", 0.0079, 0.5533, 0.3452], ["H", "2i", 0.0658, 0.9787, 0.8565], ["H", "2i", 0.2169, 0.2076, 0.5936], ["H", "2i", 0.1806, 0.9254, 0.5129], ["H", "2i", 0.212, 0.5787, 0.4958], ["H", "2i", 0.2659, 0.517, 0.0406], ["H", "2i", 0.3214, 0.4417, 0.8096], ["H", "2i", 0.3492, 0.6622, 0.2624], ["H", "2i", 0.4008, 0.0887, 0.7997], ["H", "2i", 0.4104, 0.3056, 0.2708], ["H", "2i", 0.471, 0.9936, 0.5813], ["H", "2i", 0.4706, 0.6302, 0.5716], ["H", "2i", 0.4664, 0.8565, 0.0203], ["H", "2i", 0.4486, 0.266, 0.5053], ["O", "2i", 0.1017, 0.8164, 0.6064], ["O", "2i", 0.2641, 0.2939, 0.3055], ["O", "2i", 0.2748, 0.9705, 0.0595], ["O", "2i", 0.4177, 0.2292, 0.0026], ["N", "2i", 0.4038, 0.7898, 0.78]], "relaxed_in": "r²SCAN+rVV10", "starting_structure": "a measured one from the Crystallography Open Database"}, "ground_state": {"method": "r²SCAN+rVV10", "program": "our DFT code", "energy_above_hull_meV_per_atom": 194, "magnetic_order": "none"}, "notes_on_the_results": {"notes": ["The remaining notes are on the crystal's structure and ground state.", "Its volume ends 8% smaller than in the measured structure from which it began. The calculation leaves out thermal and zero-point expansion."]}, "run_times": {"this_property": ["Our DFT code, r²SCAN+rVV10 single point with Bader charges (72 atoms, 70 k-points): 68 s on 16 vCPUs (Intel Xeon)."]}}